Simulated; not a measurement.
{"formula": "ThH2I2", "space_group": "R-3m", "property": "band gap", "method": {"name": "HSE06, without phonons or spin–orbit coupling, but for the values that name the coupling", "program": "dft", "known_error": "In our tests on 150 semiconductors to which it gave 1 to 4 eV, HSE06 missed the measured gap by 0.3 eV on average, and was up to about 1 eV too narrow in ionic ones."}, "notes": ["The change that spin–orbit coupling makes to the gap is from HSE06 made self-consistent with it.", "In our tests on 16 gaps under 4 eV, HSE06 with the coupling was 0.2 eV narrower than measured on average, and it can be 1 eV narrower in an ionic crystal.", "Coordinates of k are in the reciprocal axes of the conventional cell."], "values": {"band_gap_eV": 3.03, "gap_type": "direct", "valence_top_at": "zone-boundary point k = (0, 0, 1.5)", "conduction_bottom_at": "zone-boundary point k = (0, 0, 1.5)", "least_direct_gap_eV": 3.03, "band_gap_with_spin_orbit_eV": 2.59, "least_direct_gap_with_spin_orbit_eV": 2.59}, "structure": {"cell": {"a": 3.957, "c": 26.714}, "sites": [["Th", "3a", 0, 0, 0], ["H", "6c", 0, 0, 0.3179], ["I", "6c", 0, 0, 0.4235]], "relaxed_in": "r²SCAN+rVV10", "starting_structure": "a calculated one from the Alexandria database"}, "ground_state": {"method": "r²SCAN+rVV10", "program": "dft", "energy_above_hull_meV_per_atom": 14, "band_gap_eV": 2.7, "band_gap_with_spin_orbit_eV": 2.28, "magnetic_order": "none"}, "notes_on_the_results": {"notes": ["The remaining notes are on the crystal's structure and ground state.", "The crystal lies 14 meV per atom above another structure of this formula, one from our own calculations in space group P-3m1."]}, "run_times": {"this_property": ["HSE06 single point with band energies, 2 runs (5 atoms): 9 s (49 k-points, bands at 1 k-point) and 12 s (100 k-points, bands at 3 k-points) on 16 vCPUs (AMD EPYC).", "HSE06+SOC single point with band energies (5 atoms, 49 k-points, bands at 1 k-point): 17 s on 16 vCPUs (AMD EPYC).", "Together these used 10 vCPU-minutes."]}}